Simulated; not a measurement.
{"formula": "RbLa2Br7", "space_group": "Cmmm", "property": "band gap", "method": {"name": "HSE06, without phonons or spin–orbit coupling, but for the values that name the coupling", "program": "dft"}, "notes": ["The change that spin–orbit coupling makes to the gap is from HSE06 made self-consistent with it.", "Coordinates of k are in the reciprocal axes of the conventional cell."], "values": {"band_gap_eV": 4.26, "gap_type": "indirect", "valence_top_at": "Γ", "conduction_bottom_at": "zone-boundary point k = (0, 1, 0)", "least_direct_gap_eV": 4.5, "least_direct_gap_at": "zone-boundary point k = (0, 1, 0)", "band_gap_with_spin_orbit_eV": 4.17, "least_direct_gap_with_spin_orbit_eV": 4.44}, "structure": {"cell": {"a": 9.3, "b": 14.735, "c": 5.805}, "sites": [["Rb", "2a", 0, 0, 0], ["La", "4j", 0, 0.3004, 0.5], ["Br", "2c", 0.5, 0, 0.5], ["Br", "4i", 0, 0.2763, 0], ["Br", "8q", 0.1887, 0.134, 0.5]], "relaxed_in": "r²SCAN+rVV10", "starting_structure": "a calculated one from the Alexandria database"}, "ground_state": {"method": "r²SCAN+rVV10", "program": "dft", "energy_above_hull_meV_per_atom": 97, "band_gap_eV": 3.61, "magnetic_order": "none"}, "notes_on_the_results": {"on_the_method": {"known_error": "In our tests on ten ionic halides to which it gave 4 to 6 eV, HSE06 was 1.1 to 2.6 eV narrower than the measured band gap."}}, "run_times": {"this_property": ["HSE06 single point with band energies, 2 runs (10 atoms): 11 s (12 k-points, bands at 4 k-points) and 12 s (16 k-points, bands at 1 k-point) on 16 vCPUs (Intel Xeon).", "r²SCAN+SOC single point with band energies (10 atoms, 24 k-points, with a search for the band edges over many further k-points): 26 s on 16 vCPUs (Intel Xeon).", "HSE06+SOC single point with band energies (10 atoms, 12 k-points, bands at 1 k-point): 29 s on 16 vCPUs (Intel Xeon).", "r²SCAN single point, 2 runs (10 atoms): 6 s (96 k-points) and 8 s (24 k-points) on 4 vCPUs.", "r²SCAN single point with band energies, 2 runs (10 atoms, 24 k-points): 8 s (bands at 35 k-points) and 16 s (bands at 48 k-points) on 4 vCPUs.", "Together these used 23 vCPU-minutes."]}}